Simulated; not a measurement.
{"formula": "Sr2YFe3O8", "space_group": "P4/mmm", "property": "lattice thermal conductivity", "of": {"temperature_K": 600}, "method": {"name": "the phonons' Boltzmann equation with three-phonon, four-phonon and isotope scattering but none by spins, and wave-like tunnelling between branches, on forces from r²SCAN+U", "program": "The DFT code, phono3py 4.13 and FourPhonon 1.3, with our own scripts for the force constants", "known_error": "In our tests near 300 K, some in PBEsol, crystals that were too anharmonic for this method or had imaginary modes came out at 0.3 to 4 times the measured value."}, "notes": ["The crystal is taken as perfectly ordered, and any mixing of its elements on one kind of site, as in a solid solution, would usually lower the conductivity, and greatly if their masses differ widely.", "The forces are those of the antiferromagnetic state that was calculated, at 0 K. Heat that the spins carry is left out, and so is their scattering of phonons. That scattering would lower the lattice's part, above all where the spins are disordered. In our test at 300 K, MnF₂, MnO and MnTe, and NiO and Fe₂O₃ with a U, came out at 0.7 to 1.4 times their measured conductivities, but Cr₂O₃ at 3.4 times.", "An element's sites are numbered in the order in which the structure lists them.", "Wavevectors q are in the reciprocal axes of the conventional cell.", "The remaining notes are on the crystal's structure and ground state.", "In our tests on oxides, the gap in r²SCAN with a U missed measured ones by 0.5 eV on average, and was about as often too wide as too narrow.", "r²SCAN+U can choose the wrong magnetic order, or give one to a crystal that really has none."], "caution": "Some of these results are doubtful; see the notes after them.", "values": {"conductivity_W_per_m_K": null}, "structure": {"cell": {"a": 3.862, "c": 11.723}, "sites": [["Sr", "2g", 0, 0, 0.3482], ["Y", "1a", 0, 0, 0], ["Fe", "1d", 0.5, 0.5, 0.5], ["Fe", "2h", 0.5, 0.5, 0.163], ["O", "2e", 0, 0.5, 0.5], ["O", "2h", 0.5, 0.5, 0.3199], ["O", "4i", 0, 0.5, 0.119]], "relaxed_in": "r²SCAN+U (U = 2.5 eV on Fe)", "starting_structure": "a calculated one from the Materials Project"}, "ground_state": {"method": "r²SCAN+U", "program": "dft", "energy_above_hull_meV_per_atom": 0, "magnetic_order": "antiferromagnetic"}, "notes_on_the_results": {"notes": ["The conductivity isn't settled, since at 600 K the calculated widths of its phonons are on average 9.1% of their frequencies, and we trust this perturbation theory only up to 8%. The fitted force constants give no imaginary phonon.", "The solution itself came to 2.63 W/(m K), as a mean over directions. That and the figures below may be far off, and count as no values. In our tests, crystals that were too anharmonic mostly came out at 0.4 to 0.9 times their measured conductivities, but CuI at 4 times. The force constants were fitted to the forces in 38 randomly displaced supercells, with Born charges found by perturbation theory with PBEsol+U, on the crystal as relaxed in that, with a U of 3.5 eV on Fe.", "By direction, the solution came to 2.93 W/(m K) in the plane of a and b, and 2.01 along c.", "The heat capacity is 3.13 MJ/(m³ K). In displacements as large as classical thermal motion's, the cubic forces are 22% of the harmonic ones. The strongest bonds set that figure, which says little of a loosely held atom. Over all the modes, most of which carry little heat, the phonons' widths are on average 9.1% of their frequencies. Four-phonon collisions make 14% of the scattering of those that carry the heat.", "Half of the heat is carried by phonons below 78 cm⁻¹, and nine tenths below 379, in a spectrum that reaches 768. Half is carried by free paths of over 6.4 nm, in modes that hold 0.91% of the heat capacity. Half is carried by phonons that are faster than 3.3 km/s, and half by those that live longer than 1.7 ps. These medians follow whichever modes still carry the heat, so more scattering can raise them.", "By frequency, in steps of 50 cm⁻¹ from zero, the shares of the heat are 33, 26, 9, 5, 5, 5, 5, 4, 3 and 2%, with 4% above 500. By branch, counted from the lowest at each wavevector, the first 6 carry 15, 21, 16, 4, 4 and 1%, and the other 36 together 38%.", "These are the 8 modes with the largest shares of the heat on this mesh of 845 wavevectors, each with its number of equivalent wavevectors, its frequency, speed and lifetime, and their joint share: branch 3 at q = (1/13, 0, 0), ×4, 46 cm⁻¹, 6.8 km/s, 9.8 ps, 5.5%; branch 2 at q = (1/13, 0, 0), ×4, 31 cm⁻¹, 4.5 km/s, 17 ps, 4.3%; branch 3 at q = (1/13, 0, 1/5), ×8, 55 cm⁻¹, 5.8 km/s, 6.1 ps, 4.0%; branch 2 at q = (1/13, 0, 1/5), ×8, 36 cm⁻¹, 4.1 km/s, 12 ps, 3.7%; branch 1 at q = (1/13, 0, 0), ×4, 23 cm⁻¹, 3.3 km/s, 24 ps, 3.2%; branch 1 at q = (0, 0, 1/5), ×2, 19 cm⁻¹, 3.4 km/s, 35 ps, 1.9%; branch 2 at q = (0, 0, 1/5), ×2, 19 cm⁻¹, 3.4 km/s, 35 ps, 1.9%; branch 1 at q = (1/13, 0, 1/5), ×8, 30 cm⁻¹, 3.2 km/s, 9.5 ps, 1.9%. The modes nearest Γ also stand for the longer waves that the mesh misses, so their shares, and those of the lowest frequencies, depend on the mesh.", "It would be 12% higher without four-phonon scattering, the same with one isotope of each element, and the same by relaxation times. Tunnelling between modes gives 31% of it, or 0.82 W/(m K), which is left out of the shares of the heat above. Our own correction for the longest sound waves, which phono3py's mesh samples poorly, gives 9% of the conductivity. In grains of 100 nm, whose walls scatter every phonon, it is 2.31 W/(m K), or 88% as much. That includes 0.82 W/(m K) of tunnelling, which was calculated again with the walls' scattering added to the modes' widths. Of the heat in those grains, tunnelling aside, half is carried below 98 cm⁻¹ and nine tenths below 404, and the lowest three branches carry 44%. With tunnelling, the conductivity within such a grain is 2.59 W/(m K) along a, 2.59 along b and 1.74 along c. Tunnelling isn't calculated again for the mean values without four-phonon scattering and with one isotope of each element, but is held at 0.82 W/(m K).", "By the fitted force constants, the lowest optical mode at Γ is 78 cm⁻¹, moving the atoms mostly perpendicular to c, with 36% of its kinetic energy on Sr, 27% on Y, 19% on Fe (12% on Fe2) and 17% on O (13% on O3); and the lowest mode of the waves that double the cell, at X, is 39 cm⁻¹, with 59% of its kinetic energy on O (26% on O3 and 21% on O2), 21% on Sr and 13% on Y. Under 40 cm⁻¹ the fit can be off by tens of cm⁻¹, and can hide a weak instability. A mode can be low because its atoms are heavy, so these shares needn't show which atom is held most loosely.", "At 600 K its phonons are strongly damped. Heat then also shifts their frequencies, which is left out, and can change the value by a third or more.", "A separate calculation of its harmonic spectrum, by frozen waves, found no imaginary mode at its own wavevectors."]}, "run_times": {"this_property": ["Drawing of randomly displaced supercells: 2 s on 4 vCPUs (AMD EPYC).", "r²SCAN+U single point, 42 runs (spin-polarised): from 47 s (140 atoms, 3 k-points) to 4.8 min (140 atoms, 20 k-points) on 16 vCPUs, summing to 63 min.", "PBEsol+U single point (28 atoms, 25 k-points, spin-polarised): 16 s on 4 vCPUs (AMD EPYC).", "PBEsol+U single point (28 atoms, 147 k-points, spin-polarised): 16 s on 16 vCPUs (AMD EPYC).", "PBEsol+U relaxation (28 atoms, 25 k-points, spin-polarised, 7 steps): 12 s on 16 vCPUs (AMD EPYC).", "PBEsol+U single point with band energies, 2 runs (28 atoms, 147 k-points, spin-polarised): 18 s (bands at 16 k-points) and 22 s (bands at 33 k-points) on 16 vCPUs (AMD EPYC).", "PBEsol+U DFPT permittivity and Born charges with their ground state (28 atoms, 64 k-points, further k-points of its own for the field's response, spin-polarised): 1.8 min on 16 vCPUs (AMD EPYC).", "phono3py and FourPhonon, phonon Boltzmann transport with three-phonon scattering and randomly sampled four-phonon processes, after a fit of force constants to given forces (14 atoms, 845 three-phonon q-points): 5.9 min on 16 vCPUs (AMD EPYC).", "Together these used 19 vCPU-hours."]}}